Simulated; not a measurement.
{"formula": "Mn2ZrF8", "space_group": "C2/m", "property": "electric field gradients and quadrupole couplings", "method": {"name": "r²SCAN+U (U = 1.7 eV on Mn)", "program": "dft", "known_error": "In our tests on 74 crystals, none a known magnet or with a U, 83 quadrupole couplings lay typically 10% from the measured ones, but small ones can be far off, and in four salts with nearly degenerate d orbitals Fe's Mössbauer splittings were mostly 1.6 to 3 times too large."}, "notes": ["The gradients are for atoms at rest. Vzz is the tensor's principal value of largest size. A coupling is the size of eQVzz/h, for the isotope's tabulated quadrupole moment Q (Stone, IAEA, INDC(NDS)-0833, 2021). A site's number counts its element's sites in the structure's order.", "The gradients are those of the magnetic state, whose order, uneven filling of the orbitals or slight distortion can give a site a gradient or an asymmetry that the structure's symmetry forbids. Where it makes a site's atoms differ, the largest is given. An NQR line leaves out the hyperfine field of that order, which would split it.", "The remaining notes are on the crystal's structure and ground state.", "In our tests on five chlorides and bromides, the gap in r²SCAN with a U was up to 1.5 eV too narrow. We have tested no fluoride, whose gap may be several eV too narrow.", "r²SCAN+U can choose the wrong magnetic order, or give one to a crystal that really has none."], "caution": "Some of these results are doubtful; see the notes after them.", "structure": {"cell": {"a": 9.397, "b": 7.16, "c": 4.411, "beta": 101.5}, "sites": [["Mn", "4i", 0.3651, 0, 0.6869], ["Zr", "2a", 0, 0, 0], ["F", "4i", 0.1481, 0, 0.7311], ["F", "4i", 0.4059, 0, 0.2228], ["F", "8j", 0.1195, 0.2059, 0.242]], "relaxed_in": "r²SCAN+U (U = 1.7 eV on Mn)", "starting_structure": "a calculated one from the Alexandria database"}, "values": {"sites": {"Mn": {"Vzz_1e21_V_per_m2": -3.01, "asymmetry": 0.94, "Vzz_axis": "towards a neighbouring F", "isotope": "55Mn", "quadrupole_coupling_size_MHz": 24.0, "highest_NQR_line_MHz": 6.42}, "Zr": {"Vzz_1e21_V_per_m2": 7.14, "asymmetry": 0.26, "isotope": "91Zr", "quadrupole_coupling_size_MHz": 30.4, "highest_NQR_line_MHz": 8.99}, "F1": {"Vzz_1e21_V_per_m2": 6.28, "asymmetry": 0.16}, "F2": {"Vzz_1e21_V_per_m2": -5.83, "asymmetry": 0.78}, "F3": {"Vzz_1e21_V_per_m2": 5.84, "asymmetry": 0.32}}}, "ground_state": {"method": "r²SCAN+U", "program": "dft", "energy_above_hull_meV_per_atom": 61, "magnetic_order": "antiferromagnetic"}, "notes_on_the_results": {"notes": ["By Löwdin's projections, Mn's d orbitals hold 5.17 electrons, and dxy + dx²−y² − (dxz + dyz)/2 − dz² is −0.02, with z along the axis of Vzz. These counts move charge from anions to cations, so they compare only between sites with like neighbours, and to about 0.03 electron. A positive imbalance makes Vzz more positive, but uneven p orbitals, which aren't counted, often outweigh it.", "Where the asymmetry is near 1, Vzz's sign and axis say little.", "The remaining notes are on the crystal's structure and ground state.", "The crystal lies 61 meV per atom above another structure of this formula, one from our own calculations in space group I-42m."]}, "run_times": {"this_property": ["r²SCAN+U single point with electric field gradients (22 atoms, 144 k-points, spin-polarised): 20 s on 16 vCPUs (AMD EPYC).", "r²SCAN+U single point (22 atoms, 144 k-points, spin-polarised): 29 s on 16 vCPUs (AMD EPYC).", "Together these used 13 vCPU-minutes."]}}